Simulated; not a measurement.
{"material": "amorphous SiO₂/largely crystalline HfO₂ with an oxide layer of 75% Zr and 25% Nd", "family": "dipole layers between amorphous silica and largely crystalline hafnia", "design": {"dopant": "Zr", "codopant": "Nd", "share": 25}, "added_cations_1e14_per_cm2": {"Nd": 1.81, "Zr": 5.44}, "method": "Learned potentials made this structure. NEP89 quenched the two films, and PET-MAD relaxed them, and then, with every mass set to 25 u, melted the middle of the stack at 5000 K, held it at 3200 K for 4.5 ps, cooled it to 1400 K in 9 ps and then to 100 K, and relaxed it. r²SCAN in our DFT code at 500 eV (PAW, Γ point, dipole correction) then relaxed it for up to 12 steps, towards 0.12 eV/Å. Atoms tagged 0 stayed where the potentials put them, and those tagged 2 moved as one body. The undoped stacks' and crystalline oxides' values were calculated beforehand in our DFT code, with the same PAW files. A threshold shift is the vacuum step of a blank, which is the same stack with a layer of HfO₂, less this stack's. The learned potential is poor for open 4f shells, so it melted La in place of Nd, and only the DFT relaxation tells the two apart. There Nd is trivalent, with its 4f electrons held in the core, so their levels are left out of the gap.", "check_against_measurements": "This method missed its check: for six elements, differences between mean shifts were 0.32 V off, where 0.25 was allowed and predicting no change gives 0.44. That supports a large change's direction, and not its size. The other quantities are unchecked. No measured shift was compared for Nd. No measured shift was compared for Zr.", "limits": "There is no silicon channel, gate metal or fixed charge, and the layer was put at the interface by hand. The potentials have no explicit long-range electrostatics. PET-MAD's energies favour large dipoles more than r²SCAN's do, so it probably exaggerates differences between layers. The slab's free faces can set its gap. The melt's height is fixed by an assumed volume for each oxide, which the added thickness mostly repeats.", "note": "This is one small glass. Its step scatters from glass to glass by 0.6 to 1.2 V, depending on the layer, so only the mean of many is a prediction. A state's shares are as our DFT code divides it among the atoms, and another division would give other shares.", "caution": "Some of these results are doubtful; see the notes after them.", "zero_of_the_shifts": "The blank only adds HfO₂ to HfO₂, which should shift nothing, yet its vacuum step lies 0.26 ± 0.05 V from that of the stack with no layer, for an unknown cause. So the zero of these shifts is unsure by about that much, and those from the blank were mostly more negative than the measured ones. This layer's mean shift is negative from the blank and positive from the stack with no layer, so the calculation doesn't show which way it moves a threshold.", "threshold_shift_of_all_cells_V": {"mean": -0.208, "standard_error": 0.073, "cells": 128, "mean_from_the_stack_with_no_layer": 0.056}, "r2SCAN": {"vacuum_step_hafnia_less_silica_eV": -1.214, "slab_gap_eV": 4.457, "highest_filled_state_shares": {"Si": 0.0, "O": 0.95, "Hf": 0.04, "Zr": 0.0, "Nd": 0.0}, "lowest_empty_state_shares": {"Si": 0.01, "O": 0.38, "Hf": 0.1, "Zr": 0.49, "Nd": 0.03}, "threshold_shift_V": -0.19, "largest_force_left_eV_per_angstrom": 0.058, "dopants": {"Nd": {"effective_coordination_number": 4.68, "oxygen_bond_angstrom": 2.349, "share_of_its_oxygens_on_Si": 0.2, "share_of_its_oxygens_on_Hf": 0.5}, "Zr": {"effective_coordination_number": 4.43, "oxygen_bond_angstrom": 2.032, "share_of_its_oxygens_on_Si": 0.14, "share_of_its_oxygens_on_Hf": 0.55}}, "Si_O_Si_bridges": 46, "oxygens_on_one_Si": 4, "O_O_bonds": 0}, "structure_from_the_learned_potentials": {"cell_angstrom": [10.5, 10.5, 29.0], "elements": "Si O Si O O Si Si O Si O O O O Si O Si O O O O Si O Si O O Si Si Si O O O O Si O O Si O O O Si O O O Si O Si O O O O O O O Si Si O O O O O O O Si Si Si O Si O O Si O O O Hf O O O Hf Hf O Hf O O O O O O O O O O Hf O O O Hf O O O Hf O O O O O Hf O O O Hf O Hf O Hf Hf O Hf O O O O O Hf Hf O Hf Hf O O O Hf O Hf Hf O O Hf O O O Hf O Hf Hf O O Zr O Zr Zr O O Zr Nd O O O O Zr O O O O O O Zr Nd", "tags": "00001100011011111111101000011110101011010100110101001100111000000000110012211121221212212221111111212211222122122122121112221111221221122122211111111111111111111111111", "positions_angstrom": [[4.75, 7.036, 8.512], [2.42, 5.132, 5.766], [0.911, 1.338, 6.031], [9.968, 1.146, 5.262], [6.603, 2.626, 14.514], [7.358, 5.71, 9.163], [4.015, 5.354, 6.144], [6.361, 6.863, 8.722], [9.177, 10.267, 5.695], [10.303, 7.812, 9.839], [9.064, 9.596, 18.288], [8.077, 5.046, 7.865], [10.392, 5.566, 11.67], [4.509, 10.397, 10.693], [6.47, 4.617, 9.97], [9.98, 9.181, 13.184], [2.396, 4.698, 10.473], [9.472, 7.912, 12.273], [4.554, 0.87, 9.395], [2.123, 8.744, 9.319], [1.437, 4.729, 9.175], [4.184, 5.686, 7.753], [2.968, 8.642, 10.689], [8.884, 2.545, 7.977], [4.571, 6.675, 5.356], [6.017, 2.934, 6.119], [1.333, 4.062, 6.36], [6.833, 1.317, 11.247], [8.758, 9.522, 14.171], [6.098, 2.712, 11.673], [4.567, 8.837, 10.2], [9.097, 10.41, 7.335], [10.012, 4.037, 11.171], [2.568, 8.235, 5.375], [3.037, 10.153, 11.395], [8.727, 3.839, 7.004], [0.825, 8.841, 14.048], [7.037, 1.194, 9.635], [7.56, 3.459, 5.914], [9.649, 6.913, 11.033], [10.188, 4.301, 6.367], [5.723, 0.217, 11.728], [1.618, 2.688, 5.525], [0.97, 7.788, 8.728], [1.414, 6.25, 8.673], [9.825, 1.136, 11.4], [4.386, 8.223, 7.452], [0.05, 2.583, 11.729], [6.209, 0.022, 7.371], [9.838, 0.842, 9.799], [0.701, 8.116, 7.193], [10.209, 9.089, 5.175], [10.488, 4.13, 9.621], [3.272, 5.889, 11.184], [6.171, 10.5, 5.741], [0.667, 1.459, 7.631], [8.32, 6.354, 10.303], [3.698, 5.284, 12.607], [4.178, 6.519, 9.995], [5.818, 1.536, 5.28], [7.659, 10.104, 5.165], [1.819, 3.884, 7.881], [4.148, 8.184, 5.829], [5.887, 1.155, 8.481], [1.2, 8.951, 5.889], [4.926, 4.071, 5.727], [9.696, 1.158, 8.221], [5.078, 9.391, 5.24], [8.442, 3.848, 11.422], [6.869, 4.181, 11.472], [1.77, 10.483, 5.901], [5.759, 2.565, 7.69], [4.158, 6.192, 17.832], [4.324, 2.524, 23.41], [0.323, 9.528, 21.822], [6.693, 6.02, 18.272], [10.142, 8.013, 16.529], [5.283, 9.546, 19.666], [6.99, 7.774, 22.308], [6.682, 0.739, 20.114], [4.326, 6.023, 23.409], [3.18, 0.775, 23.832], [1.47, 0.782, 20.098], [5.622, 7.773, 23.78], [10.205, 2.528, 15.053], [0.326, 6.026, 21.822], [5.574, 9.527, 21.824], [1.345, 2.546, 18.098], [0.371, 4.274, 23.777], [8.1, 2.524, 22.019], [8.102, 6.024, 22.017], [2.643, 4.215, 18.324], [6.74, 7.816, 20.135], [6.596, 9.46, 18.074], [4.163, 4.351, 19.764], [5.297, 6.036, 19.742], [9.436, 0.863, 19.943], [3.85, 2.476, 18.092], [8.43, 4.274, 23.83], [0.148, 6.034, 19.73], [5.571, 2.525, 21.823], [3.182, 7.775, 23.831], [4.812, 4.952, 15.219], [1.485, 7.807, 20.148], [0.32, 2.523, 21.819], [9.575, 2.523, 23.407], [3.179, 4.275, 23.835], [1.329, 9.489, 18.18], [5.621, 4.273, 23.78], [9.578, 9.523, 23.41], [4.173, 0.787, 19.929], [9.575, 6.023, 23.407], [0.374, 0.775, 23.779], [7.958, 4.256, 18.531], [1.738, 4.274, 22.306], [2.852, 9.525, 22.02], [2.702, 0.775, 18.423], [5.574, 6.024, 21.822], [4.189, 7.749, 19.907], [9.264, 5.99, 18.12], [1.47, 4.223, 20.117], [8.432, 0.776, 23.834], [4.326, 9.525, 23.409], [6.988, 0.774, 22.309], [9.465, 7.745, 19.937], [0.028, 9.546, 19.741], [8.003, 7.86, 18.5], [6.688, 4.303, 20.186], [2.849, 2.525, 22.021], [2.853, 6.023, 22.02], [5.245, 2.542, 19.673], [5.622, 0.776, 23.781], [1.738, 0.774, 22.305], [2.746, 7.787, 18.416], [1.556, 6.036, 18.289], [8.1, 9.525, 22.026], [1.74, 7.774, 22.306], [6.644, 2.612, 18.24], [8.431, 7.772, 23.834], [0.373, 7.776, 23.778], [6.988, 4.274, 22.306], [9.438, 4.278, 19.94], [7.944, 0.825, 18.48], [0.057, 2.551, 19.676], [2.258, 4.279, 16.311], [2.449, 7.88, 16.297], [5.028, 3.666, 13.758], [7.608, 7.39, 16.314], [8.285, 2.619, 15.632], [9.418, 6.256, 16.062], [8.267, 1.138, 11.921], [10.471, 10.413, 12.208], [1.685, 2.538, 15.498], [6.875, 9.464, 15.394], [2.031, 0.67, 16.262], [7.841, 0.839, 16.408], [7.997, 4.534, 16.343], [0.277, 5.696, 14.832], [1.102, 9.237, 16.005], [2.517, 7.364, 11.6], [3.854, 9.562, 18.149], [3.153, 2.827, 14.16], [5.158, 7.848, 15.413], [9.124, 2.573, 18.016], [6.357, 4.957, 12.746], [5.708, 6.307, 16.355], [2.49, 6.074, 14.68]]}, "structure_after_r2SCAN": {"cell_angstrom": [10.5, 10.5, 29.0], "elements": "Si O Si O O Si Si O Si O O O O Si O Si O O O O Si O Si O O Si Si Si O O O O Si O O Si O O O Si O O O Si O Si O O O O O O O Si Si O O O O O O O Si Si Si O Si O O Si O O O Hf O O O Hf Hf O Hf O O O O O O O O O O Hf O O O Hf O O O Hf O O O O O Hf O O O Hf O Hf O Hf Hf O Hf O O O O O Hf Hf O Hf Hf O O O Hf O Hf Hf O O Hf O O O Hf O Hf Hf O O Zr O Zr Zr O O Zr Nd O O O O Zr O O O O O O Zr Nd", "tags": "00001100011011111111101000011110101011010100110101001100111000000000110012211121221212212221111111212211222122122122121112221111221221122122211111111111111111111111111", "positions_angstrom": [[4.75, 7.036, 8.512], [2.42, 5.132, 5.766], [0.911, 1.338, 6.031], [9.968, 1.146, 5.262], [6.774, 2.915, 14.46], [7.35, 5.705, 9.148], [4.015, 5.354, 6.144], [6.361, 6.863, 8.722], [9.177, 10.267, 5.695], [10.268, 7.752, 9.791], [9.251, 9.959, 18.129], [8.077, 5.046, 7.865], [10.353, 5.569, 11.673], [4.517, 10.423, 10.699], [6.458, 4.572, 9.881], [10.073, 9.226, 13.108], [2.404, 4.729, 10.49], [9.503, 7.949, 12.243], [4.556, 0.886, 9.394], [2.062, 8.812, 9.328], [1.47, 4.755, 9.169], [4.184, 5.686, 7.753], [2.935, 8.716, 10.679], [8.884, 2.545, 7.977], [4.571, 6.675, 5.356], [6.017, 2.934, 6.119], [1.333, 4.062, 6.36], [6.853, 1.335, 11.234], [8.894, 9.65, 14.097], [6.12, 2.73, 11.662], [4.537, 8.868, 10.185], [9.097, 10.41, 7.335], [10.011, 4.053, 11.128], [2.568, 8.235, 5.375], [3.046, 10.205, 11.408], [8.727, 3.839, 7.004], [0.948, 8.897, 13.924], [7.046, 1.207, 9.623], [7.56, 3.459, 5.914], [9.622, 6.911, 11.025], [10.188, 4.301, 6.367], [5.75, 0.227, 11.711], [1.618, 2.688, 5.525], [0.97, 7.788, 8.728], [1.499, 6.278, 8.67], [9.84, 1.163, 11.369], [4.386, 8.223, 7.452], [0.068, 2.608, 11.676], [6.209, 0.022, 7.371], [9.828, 0.842, 9.784], [0.701, 8.116, 7.193], [10.209, 9.089, 5.175], [10.501, 4.194, 9.588], [3.262, 5.952, 11.173], [6.171, 10.5, 5.741], [0.667, 1.459, 7.631], [8.276, 6.347, 10.324], [3.716, 5.426, 12.61], [4.178, 6.546, 9.987], [5.818, 1.536, 5.28], [7.659, 10.104, 5.165], [1.819, 3.884, 7.881], [4.148, 8.184, 5.829], [5.887, 1.155, 8.481], [1.2, 8.951, 5.889], [4.926, 4.071, 5.727], [9.696, 1.158, 8.221], [5.078, 9.391, 5.24], [8.442, 3.819, 11.32], [6.878, 4.185, 11.383], [1.77, 10.483, 5.901], [5.759, 2.565, 7.69], [4.321, 6.522, 17.664], [4.522, 2.886, 23.202], [0.522, 9.89, 21.614], [6.872, 6.358, 18.074], [10.299, 8.306, 16.471], [5.487, 9.889, 19.456], [7.188, 8.136, 22.099], [6.878, 1.084, 19.908], [4.525, 6.385, 23.201], [3.379, 1.137, 23.624], [1.673, 1.155, 19.88], [5.821, 8.134, 23.572], [10.392, 2.818, 14.91], [0.524, 6.388, 21.614], [5.772, 9.888, 21.616], [1.54, 2.904, 17.83], [0.569, 4.636, 23.569], [8.298, 2.886, 21.81], [8.3, 6.386, 21.809], [2.859, 4.597, 18.122], [6.948, 8.171, 19.925], [6.786, 9.783, 17.849], [4.368, 4.698, 19.568], [5.495, 6.388, 19.548], [9.644, 1.238, 19.751], [4.039, 2.824, 17.884], [8.628, 4.636, 23.622], [0.333, 6.382, 19.529], [5.77, 2.887, 21.615], [3.38, 8.137, 23.623], [4.951, 5.291, 15.103], [1.681, 8.163, 19.958], [0.519, 2.885, 21.611], [9.774, 2.885, 23.198], [3.378, 4.637, 23.626], [1.52, 9.817, 18.002], [5.82, 4.635, 23.571], [9.776, 9.885, 23.202], [4.376, 1.136, 19.716], [9.773, 6.385, 23.199], [0.572, 1.137, 23.571], [8.153, 4.616, 18.345], [1.937, 4.636, 22.098], [3.05, 9.887, 21.812], [2.904, 1.106, 18.216], [5.772, 6.386, 21.614], [4.39, 8.104, 19.716], [9.433, 6.322, 17.947], [1.677, 4.56, 19.9], [8.63, 1.138, 23.626], [4.524, 9.886, 23.2], [7.187, 1.136, 22.1], [9.669, 8.093, 19.734], [0.221, 9.901, 19.548], [8.224, 8.203, 18.291], [6.888, 4.659, 19.985], [3.047, 2.887, 21.813], [3.051, 6.385, 21.812], [5.438, 2.892, 19.461], [5.82, 1.138, 23.573], [1.937, 1.136, 22.097], [2.934, 8.138, 18.238], [1.737, 6.392, 18.103], [8.299, 9.887, 21.818], [1.939, 8.136, 22.098], [6.84, 2.962, 18.028], [8.63, 8.133, 23.625], [0.571, 8.137, 23.57], [7.186, 4.636, 22.098], [9.641, 4.614, 19.744], [8.152, 1.181, 18.301], [0.272, 2.907, 19.453], [2.46, 4.66, 16.12], [2.617, 8.213, 16.126], [5.143, 3.875, 13.757], [7.764, 7.726, 16.13], [8.487, 2.93, 15.523], [9.572, 6.576, 15.862], [8.287, 1.15, 11.911], [10.544, 10.437, 12.11], [1.839, 2.847, 15.442], [7.028, 9.776, 15.305], [2.169, 0.941, 16.106], [8.05, 1.134, 16.246], [8.212, 4.88, 16.166], [0.441, 6.001, 14.682], [1.229, 9.522, 15.842], [2.49, 7.422, 11.567], [4.051, 9.905, 17.953], [3.356, 2.963, 14.143], [5.297, 8.202, 15.247], [9.317, 2.922, 17.803], [6.395, 5.08, 12.582], [5.863, 6.665, 16.182], [2.641, 6.419, 14.567]]}, "notes_on_the_results": {"known_limit": "Where our DFT code holds a lanthanide's 4f shell in the core, it uses pslibrary's PAW files with an added f projector. That projector was set by agreement with VASP, so a repeat in VASP isn't wholly independent. "}, "run_times": ["melt and quench of 2 cells with the learned potential PET-MAD, 64 runs (167 atoms): 2,151 to 5,577 s each on 4 vCPUs (AMD EPYC, Intel Xeon).", "r²SCAN relaxation in our DFT code, 128 runs (167 atoms): 138 to 775 s each on 16 vCPUs (AMD EPYC, Intel Xeon).", "HSE06 single point in our DFT code, 4 runs (167 atoms): 468 to 963 s each on 16 vCPUs (AMD EPYC, Intel Xeon)."]}